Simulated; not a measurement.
{"formula": "CaZrO3", "space_group": "Cmcm", "property": "spin–orbit splittings at the band edges", "method": {"name": "r²SCAN with spin–orbit coupling", "program": "dft", "known_error": "In our tests on 11 semiconductors with no atom heavier than tellurium, r²SCAN's split-off energies were typically 5% under the measured ones (in Carrier and Wei, arXiv:cond-mat/0403409), while its gaps are usually too narrow, and its spin splittings have had only one test against measurement (Sakano et al., arXiv:1205.3005)."}, "notes": ["The bands, and so the gap, were made self-consistent with spin–orbit coupling, with no atom moved.", "The crystal has an inversion, which with time reversal keeps every level twofold, so no band's spins are split.", "The remaining notes are on the crystal's structure and ground state.", "The gap in r²SCAN is typically 20 to 30% too narrow, by our tests."], "structure": {"cell": {"a": 8.02, "b": 8.078, "c": 8.085}, "sites": [["Ca", "4c", 0, 0.0106, 0.25], ["Ca", "4c", 0, 0.4812, 0.25], ["Zr", "8d", 0.25, 0.25, 0], ["O", "8e", 0.1838, 0, 0], ["O", "8f", 0, 0.3112, 0.5529], ["O", "8g", 0.1878, 0.2582, 0.25]], "relaxed_in": "r²SCAN", "starting_structure": "a guess, made by putting other elements into another crystal's structure, and relaxing or resizing it with learned potentials"}, "values": {"r²SCAN_gap_without_the_coupling_eV": 4.17, "r²SCAN_gap_with_the_coupling_eV": 4.16, "valence_top_at": "Γ", "conduction_bottom_at": "Γ", "valence_spin_splitting_meV": 0, "valence_spin_splitting_coefficient_α_eV_Å": 0, "conduction_spin_splitting_meV": 0, "conduction_spin_splitting_coefficient_α_eV_Å": 0}, "ground_state": {"method": "r²SCAN", "program": "dft", "energy_above_hull_meV_per_atom": 35, "magnetic_order": "none"}, "notes_on_the_results": {"notes": ["Without the coupling, neither edge is a threefold level that lies clear of the other bands, so no split-off energy is given.", "The remaining notes are on the crystal's structure and ground state.", "The crystal lies 35 meV per atom above another structure of this formula, a measured one (COD 1532747) in space group Pnma."]}, "run_times": {"this_property": ["r²SCAN+SOC single point with band energies (20 atoms, 32 k-points, with a search for the band edges over many further k-points): 18 s on 16 vCPUs (AMD EPYC)."]}}